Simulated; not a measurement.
{"formula": "Y8P3OSe4", "space_group": "R-3m", "property": "optical response and colour of a metal", "method": {"name": "r²SCAN", "program": "dft", "known_error": "In our tests on 21 metals, its reflectance near 633 nm missed the measured one by 4 percentage points in the median, but by 19 to 28 in copper, TiN and AuAl₂, and in an earlier test by 38 in VN."}, "notes": ["The spectrum is that of independent particles, without local fields or spin–orbit coupling. The free electrons' damping isn't calculated, but taken as 0.1 eV. The transitions between bands are smeared by 0.1 eV, and their lifetimes, which would smooth peaks and dips, are left out.", "A reflectance is a flat surface's at normal incidence, and the colour is that of its mirror reflection in daylight. They and ε are means over polarisations. The film is free-standing and has that mean ε, and the sunlight is AM1.5G. The sphere is far smaller than the wavelength, and a value for a range is a mean over photon energy. The dip is the lowest clear local minimum from 390 to 750 nm, and its place is only rough.", "The lowest plasmon is taken as the first energy at which ε₁ rises through zero with an ε₂ under 2, or under 5 if that zero is sharp. The strongest peak of energy loss can lie far higher. Over 8 eV ε₁ often grazes zero, so the plasmon can be many eV wide, and another zero could have counted. Its energy hasn't been tested against measurement."], "structure": {"cell": {"a": 7.878, "c": 19.931}, "sites": [["Y", "6c", 0, 0, 0.2424], ["Y", "18h", 0.161, 0.839, 0.5728], ["P", "9d", 0.5, 0, 0.5], ["O", "3b", 0, 0, 0.5], ["Se", "3a", 0, 0, 0], ["Se", "9e", 0.5, 0, 0]], "relaxed_in": "r²SCAN", "starting_structure": "a calculated one from the Alexandria database"}, "values": {"unscreened_plasma_energy_of_free_electrons_eV": 3.26, "least_unscreened_plasma_energy_over_polarisations_eV": 2.61, "polarisation_of_plasmon_and_onset": "across c", "lowest_plasmon_eV": 16.69, "interband_onset_eV": null, "reflectance_percent": {"450 nm": 21, "550 nm": 14, "633 nm": 36, "650 nm": 41}, "permittivity_at_633_nm": {"ε1": -0.8, "ε2": 4.0}, "dip_in_reflectance": {"wavelength_nm": 530, "reflectance_percent": 13}, "interband_ε2": {"0.5 eV": 39, "0.75 eV": 18, "1 eV": 12, "1.25 eV": 5.4, "1.5 eV": 5.4, "2 eV": 3.5, "3 eV": 4.3, "5 eV": 6.8}, "plasmonic_quality_−ε1/ε2_at_633_nm": 0.2, "colour_CIELAB": {"L*": 49, "a*": 25, "b*": -5, "C*": 26}, "sunlight_absorbed_by_an_opaque_piece_percent": 54, "daylight_through_a_10_nm_film_percent": 73, "width_of_hyperbolic_range_eV": 0.0, "absorption_of_a_small_sphere_in_water_um2_per_um3": {"400 to 700 nm": 20, "700 to 1350 nm": 16}, "mean_interband_ε2_from_800_to_2500_nm": 14}, "ground_state": {"method": "r²SCAN", "program": "dft", "energy_above_hull_meV_per_atom": 101, "magnetic_order": "none"}, "notes_on_the_results": {"notes": ["The free electrons' plasma energy is 3.26 eV (3.5 across c and 2.6 along c). The plasmon is given for light polarised across c, where the crystal conducts best. That polarisation's ε₁ first rises through zero at 2.07 eV, but with an ε₂ of 2.0 that is too damped to count as a plasmon. With such a loss a zero counts only if its width is under a fifth of its energy, and this one's width is 0.43 eV. The lowest zero that is sharp, or has little loss, is the plasmon at 16.69 eV.", "Up to 8 eV, the mean ε₂ of the transitions between bands has local peaks of 6.9 at 1.7 eV and 8.5 at 5.5 eV. For light polarised across c, the ε₂ of the transitions between bands is already over 1 at 0.3 eV, the lowest energy that is looked at, so no onset is given. A clear window, in which it stays under 1 just above the plasmon, is looked for only where the plasmon lies under 5 eV.", "At 633 nm, depending on the polarisation, it reflects 35% across c and 38% along c, a contrast of 2 points by the unrounded values.", "Between 0.5 and 5 eV, a small sphere of it in water absorbs with its most prominent peak at 1.83 eV, where its cross-section for each volume is 46 μm² per μm³ and ε is −2.5 + 2.9i for the polarisation that absorbs most. The sphere's plasmon needs ε₁ near −3.5 and a small ε₂.", "From 1.25 eV to 1.81 eV, ε₁ is negative for one polarisation and positive for another, and that is the widest of several such stretches. But to count as hyperbolic it has to be larger in size than ε₂ in both, and no such range is 0.05 eV wide. Within that stretch it comes nearest at 1.48 eV, where ε is −6.2 + 4.3i across c and 6.5 + 8.1i along c."]}, "run_times": {"this_property": ["r²SCAN single point with independent-particle optics (16 atoms, 6×6×6 k-mesh, 229 bands, k·p interpolation between the k-points): 3.1 min on 4 vCPUs (Intel Xeon)."]}}